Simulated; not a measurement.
{"formula": "RbNpSnTe3", "space_group": "P2_1/m", "property": "relaxed structure and formation energy", "method": {"name": "r²SCAN+rVV10", "program": "dft", "known_error": "On compounds of Pa to Cm in our tests, with or without rVV10, it missed over 50 measured formation enthalpies by 0.07 to 0.08 eV per atom and 147 volumes by 2.2% on average."}, "notes": ["A learned potential took the relaxation's first steps, and DFT finished it. No distortion of lower symmetry was looked for, except any that an order of spins or orbitals brings, so the crystal may be unstable against one.", "The values with spin–orbit coupling rest on a further run, with no atom moved and the spins started along c. All the others leave it out. With Pa to Cm we haven't tested the coupling's effect on the formation energy against measurement, and it can differ much between functionals and between programs.", "The hull is built from a list of measured and predicted phases of these elements, in the same method. Most of those were relaxed by a learned potential and then loosely by DFT, which in a few left the potential's cell as it was.", "In our tests the cohesive energies of Th to Cm missed by up to 1 eV per atom.", "A label such as Te1 counts that element's sites, in the structure's order.", "The formation energy is relative to bcc Rb, α-Np, grey Sn and trigonal Te.", "Our list of phases has no other structure of this formula, so none was compared.", "A partly filled 5f shell has several states in r²SCAN, and a calculation can end in one that is up to 0.1 eV per atom above the lowest, with another gap and another ranking of the magnetic orders.", "The moments on neptunium are the spins alone, without the orbital moment, which opposes the spin and is usually as large or larger. The real moments on neptunium, and their order, may be quite different, or they may vanish.", "Neptunium has no stable isotope, so this crystal is radioactive.", "Its two gaps alone don't show whether spin–orbit coupling has inverted the bands.", "With moments on an open 5f shell, the gap in r²SCAN+rVV10 was typically one to two thirds of HSE06's in our tests, both without spin–orbit coupling, which may narrow them.", "With spin–orbit coupling a gap in r²SCAN+rVV10 is usually too narrow, unless the bands are inverted, so it needn't be nearer the real one than the gap without.", "r²SCAN+rVV10 can choose the wrong magnetic order, or give one to a crystal that really has none."], "caution": "Some of these results are doubtful; see the notes after them.", "structure": {"cell": {"a": 9.399, "b": 4.475, "c": 11.861, "beta": 108.42}, "sites": [["Rb", "2e", 0.2265, 0.25, 0.2749], ["Np", "2e", 0.6373, 0.25, 0.1593], ["Sn", "2e", 0.128, 0.25, 0.5536], ["Te", "2e", 0.1095, 0.25, 0.7882], ["Te", "2e", 0.609, 0.25, 0.8897], ["Te", "2e", 0.6554, 0.25, 0.4332]], "relaxed_in": "r²SCAN+rVV10", "before_relaxation": {"source": "a calculated one from the Alexandria database", "space_group": "P2_1/m", "cell": {"a": 9.569, "b": 4.518, "c": 11.922, "beta": 108.82}, "sites": [["Rb", "2e", 0.2245, 0.25, 0.2681], ["Np", "2e", 0.6396, 0.25, 0.1578], ["Sn", "2e", 0.1308, 0.25, 0.5577], ["Te", "2e", 0.1165, 0.25, 0.7965], ["Te", "2e", 0.5969, 0.25, 0.8887], ["Te", "2e", 0.6561, 0.25, 0.4264]]}}, "values": {"formation_energy_eV_per_atom": -1.017, "energy_above_hull_meV_per_atom": 32, "cohesive_energy_eV_per_atom": 3.8, "band_gap_eV": 0.56, "gap_is_direct": true, "least_direct_gap_eV": 0.56, "density_g_per_cm3": 5.78, "volume_Å3_per_atom": 39.45, "magnetic_order": "ferromagnetic", "kind_of_order_is_decided_in_this_method": false, "net_moment_μB_per_formula_unit": 4.0, "formation_energy_with_spin_orbit_eV_per_atom": -0.977, "band_gap_with_spin_orbit_eV": 0.33, "dimensions_of_bonding": 3, "is_polar": false, "nearest_neighbours_Å": {"Sn–Te": 2.84, "Np–Te": 3.12, "Rb–Te": 3.62}, "neighbours": {"Rb": "7 Te at 3.62 to 3.97 Å and 1 Sn at 3.70 Å", "Np": "6 Te at 3.12 to 3.20 Å [NpTe₆ octahedron]", "Sn": "3 Te (1 at 2.84 and 2 at 3.00 Å) and 2 Sn at 3.24 Å [SnTe₃, with angles of 97 and 102°]", "Te1": "1 Sn at 2.84 Å, 2 Np at 3.18 Å and 2 Rb at 3.75 Å", "Te2": "3 Np (1 at 3.12 and 2 at 3.14 Å) and 2 Rb at 3.62 Å", "Te3": "2 Sn at 3.00 Å, 1 Np at 3.20 Å and 3 Rb (1 at 3.87 and 2 at 3.97 Å)"}, "lowest_mixture_of_other_formulas": [{"formula": "RbNpTe2", "space_group": "R-3m", "share_of_atoms": 0.667, "formation_energy_eV_per_atom": -1.432, "structure_is_from": "Alexandria"}, {"formula": "SnTe", "space_group": "Fm-3m", "share_of_atoms": 0.333, "formation_energy_eV_per_atom": -0.283, "structure_is_from": "the Materials Project"}], "energy_above_that_mixture_meV_per_atom": 32}, "notes_on_the_results": {"notes": ["Through its 6 Te, Np shares edges with 4 Np and 2 Sn. Through its 3 Te, Sn shares edges with 2 Np, and corners with 2 Sn (Sn–Te–Sn 97°). That count leaves out Rb.", "The magnetic order is undecided, since an order that lay near or below parallel spins in rougher runs has no final run on this structure.", "The band gap is direct, at the zone-boundary point k = (0, 0, 0.5). Both edges of the gap belong to the majority spin. The conduction bands are as low at Γ, to within 0.01 eV. Here k is in the reciprocal axes of the conventional cell."]}, "run_times": {"relaxation_and_ground_state": ["The learned potential PET-OMat, first guess at the structure, which DFT may not use (12 atoms): 12 s on 4 vCPUs (AMD EPYC).", "r²SCAN+rVV10 single point (12 atoms, 18 k-points, spin-polarised): 3.6 min on 4 vCPUs (Intel Xeon).", "r²SCAN+rVV10 single point, 16 runs (spin-polarised): from 19 s (12 atoms, 70 k-points, light settings) to 19 min (12 atoms, 84 k-points) on 16 vCPUs, summing to 54 min.", "r²SCAN+rVV10 relaxation, 5 runs (spin-polarised): from 5.0 min (12 atoms, 84 k-points, 7 steps) to 59 min (24 atoms, 48 k-points, 2 steps) on 16 vCPUs (Intel Xeon), summing to 2.0 h.", "r²SCAN+rVV10 relaxation, 4 runs (24 atoms, spin-polarised): from 36 min (48 k-points, 2 steps) to 74 min (24 k-points, 6 steps) on 32 vCPUs (Intel Xeon), summing to 3.4 h.", "r²SCAN+rVV10 relaxation, with its SCF unconverged, 4 runs (24 atoms, spin-polarised): from 9.9 min (24 k-points) to 36 min (48 k-points) on 16 vCPUs (Intel Xeon), summing to 88 min.", "r²SCAN+rVV10 single point with band energies, 3 runs (12 atoms, spin-polarised): from 14 min (30 k-points, bands at 17 k-points) to 22 min (84 k-points, bands at 154 k-points) on 16 vCPUs (Intel Xeon), summing to 51 min.", "r²SCAN+rVV10+SOC single point with band energies, 2 runs (12 atoms, 30 k-points): 36 min (with a search for the band edges over many further k-points) and 52 min (bands at 17 k-points) on 32 vCPUs.", "Together these used 240 vCPU-hours."]}}